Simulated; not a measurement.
{"formula": "ScHCl2", "space_group": "P6_3/mmc", "property": "refractive index and optical absorption", "method": {"name": "r²SCAN+rVV10 by independent particles, moved to HSE06's gap, without excitons, local fields, phonons or spin–orbit coupling", "program": "dft", "known_error": "In our tests on 54 crystals with direct gaps over 1.2 eV, it missed the refractive index measured below the gap by 3% on average, while Abbe numbers were about a quarter too high, and absorption near the edge was often only half the measured."}, "notes": ["Local fields would lower the index and the absorption most for light polarised perpendicular to its layers. In our tests on four layered semiconductors, that index less the one within the layers was 0.2 to 0.6 too high, so a large birefringence may be half the real one, and a small one many times too small or of the wrong sign.", "The onsets rest on HSE06's gap, which is too narrow in such halides, and leave out excitons, which lower a real edge and so take back part of that error. In our tests on five, that gap lay from 1.5 eV under the measured edge of absorption to 0.3 above it.", "The remaining notes are on the crystal's structure and ground state.", "The gap of a halide in r²SCAN+rVV10 is typically 25 to 35% too narrow, by our tests."], "values": {"refractive_index_at_long_wavelengths": 2.1, "electronic_permittivity": 4.43, "refractive_index_at_589_nm": 2.18, "refractive_index_at_589_nm_by_polarisation": {"across c": 2.24, "along c": 2.04}, "birefringence_at_long_wavelengths": 0.16, "birefringence_at_589_nm": 0.196, "abbe_number": 21, "onset_of_direct_absorption_at_1_per_μm_eV": 4.19, "onset_above_band_gap_eV": 0.03, "onset_of_direct_absorption_at_10_per_μm_eV": 4.3, "direct_absorption_at_589_nm_per_μm": 0, "efficiency_of_an_ideal_solar_cell_0.5_μm_thick_by_direct_absorption_percent": 0.0}, "structure": {"cell": {"a": 3.464, "c": 12.882}, "sites": [["Sc", "2b", 0, 0, 0.25], ["H", "2c", "1/3", "2/3", 0.25], ["Cl", "4f", "1/3", "2/3", 0.6184]], "relaxed_in": "r²SCAN+rVV10", "starting_structure": "a calculated one from the Open Quantum Materials Database"}, "ground_state": {"method": "r²SCAN+rVV10", "program": "dft", "energy_above_hull_meV_per_atom": 0, "magnetic_order": "none"}, "notes_on_the_results": {"notes": ["Every transition is moved up by 0.80 eV, which makes the least direct gap 4.19 eV, as in HSE06. The band gap in HSE06 is 4.17 eV, and without phonons nothing is absorbed between the two.", "The transition across r²SCAN+rVV10's least direct gap, at Γ, is allowed: its Kane energy 2|p|²/m is 4.32 eV, as a mean over polarisations (6.5 across c and 0.00 along c). That is summed over the 4 transitions within about 0.03 eV of the lowest.", "Some polarisation reaches 1 per μm at 4.19 eV, and at 4.47 eV all of them do, a spread of 0.28 eV. By axis, it is first reached at 4.19 eV across c and 4.47 eV along c.", "Up to 11 eV, the mean ε₂, smoothed by 0.1 eV, has 5 peaks, of which the lowest in energy and the most prominent are 3.7 at 4.7 eV, 5.8 at 5.8 eV, 7.0 at 6.6 eV and 7.3 at 7.6 eV."]}, "run_times": {"this_property": ["HSE06 single point with band energies (8 atoms, 54 k-points, bands at 1 k-point): 6 s on 16 vCPUs (AMD EPYC).", "r²SCAN+rVV10 single point with independent-particle optics (8 atoms, 192 k-points, 64 bands, k·p interpolation between the k-points): 15 s on 4 vCPUs (AMD EPYC).", "r²SCAN+rVV10 single point with independent-particle optics (8 atoms, 192 k-points, 1 k-point for the optics, 25 empty bands): 8 s on 4 vCPUs (AMD EPYC).", "Together these used 3.1 vCPU-minutes."]}}